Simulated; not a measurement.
{"formula": "Sc2Zn16In", "space_group": "R3m", "property": "orbital make-up of the electronic states", "method": {"name": "r²SCAN, with Löwdin's projections of the states", "program": "our DFT code", "known_error": "In our tests on 61 crystals, our DFT code and VASP agreed within 0.05 eV on a centre and 1 point on a share nine times in ten, but another choice of orbitals often changes a share by 10 to 60% of itself, and typically moves a centre by 0.1 eV, or by 0.3 for an early metal's d and 0.7 for a metal's p."}, "notes": ["Our DFT code projects the states on free atoms' orbitals, made orthogonal by Löwdin's method, and our own script averages over energy, so counts and shares are approximate.", "A shell's centre is the mean energy of the middle 80% of its filled states, over all its element's atoms, and its marks are the means around their 10% and 90% points. Its count includes its share of the bonds, so a formally empty shell has one too.", "In our tests against measurement (in arXiv:1505.05245 and arXiv:2007.11150), r²SCAN put the d states of Zn and Cd 1.6 to 3.2 eV too high.", "Energies are from the Fermi level, and states are counted down to −17 eV. A shell may have gaps between its marks, so its centre is a mean and needn't be a level. Weight in a distant band can pull a mark far out, and the centre too.", "Densities of states are of both spins, and are converged to about 5%, except beside narrow peaks and in dips. Those at the Fermi level are averaged over about 0.1 eV, so beside a steep edge they take in its tail.", "The d shell of Sc is wide enough to take in part of the neighbours' states, so its weight in the filled states and at the Fermi level can be too high.", "These states are calculated without spin–orbit coupling, which would split In 5p."], "caution": "Some of these results are doubtful; see the notes after them.", "values": {"filled_shells": {"Sc 3d": {"electrons_per_atom": 2.4, "centre_eV": -1.7, "lower_mark_eV": -5.7, "upper_mark_eV": -0.3}, "Zn 3d": {"electrons_per_atom": 10.0, "centre_eV": -7.99, "lower_mark_eV": -8.7, "upper_mark_eV": -7.4}, "In 5s": {"electrons_per_atom": 1.6, "centre_eV": -6.44, "lower_mark_eV": -10.1, "upper_mark_eV": -2.5}, "In 5p": {"electrons_per_atom": 3.6, "centre_eV": -3.79, "lower_mark_eV": -8.7, "upper_mark_eV": -0.8}}, "states_at_the_fermi_level_per_eV_per_atom": 0.2, "mean_states_per_eV_per_atom_in_ranges_from_the_fermi_level": {"−1.5 to 0 eV": 0.3, "−0.3 to 0 eV": 0.21, "0 to 0.3 eV": 0.22, "0 to 1.5 eV": 0.31}, "shares_at_the_fermi_level_percent": {"Sc 3d": 36, "In 5p": 5, "Zn 3d": 2, "In 5s": 1, "the rest": 56}, "states_at_the_fermi_level_per_eV_per_atom_of_its_element": {"Sc 3d": 0.69, "Zn 3d": 0.005, "In 5s": 0.025, "In 5p": 0.2}}, "structure": {"cell": {"a": 8.86, "c": 12.879}, "sites": [["Sc", "3a", 0, 0, 0], ["Sc", "3a", 0, 0, 0.3244], ["Zn", "3a", 0, 0, 0.5515], ["Zn", "9b", 0.1611, 0.8389, 0.4919], ["Zn", "9b", 0.1621, 0.8379, 0.1471], ["Zn", "9b", 0.177, 0.823, 0.838], ["Zn", "18c", 0.0008, 0.3105, 0.6586], ["In", "3a", 0, 0, 0.7599]], "relaxed_in": "r²SCAN", "starting_structure": "a calculated one from the Alexandria database"}, "ground_state": {"method": "r²SCAN", "program": "our DFT code", "energy_above_hull_meV_per_atom": 14, "magnetic_order": "none"}, "notes_on_the_results": {"notes": ["Within 1.5 eV of the Fermi level the density of states, per eV and atom and averaged over about 0.1 eV, is highest (0.65) at the upper end of that range. Within 1.5 eV of the Fermi level it is lowest (0.19) at −0.05 eV.", "The rest of the states lies in shells that aren't named, such as most elements' outer s, or in no orbital, as between the atoms. At the Fermi level it is so large that the named shells are a poor description. Most metals' empty p shells aren't projected on, so their neighbours' counts and shares take in part of that weight."]}, "run_times": {"this_property": ["Our DFT code, r²SCAN single point with density of states (19 atoms, 6×6×6 k-mesh, 10×10×10 k-mesh for the density of states): 88 s on 16 vCPUs (Intel Xeon)."]}}